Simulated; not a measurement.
{"material": "amorphous SiO₂/largely crystalline HfO₂ with an oxide layer of 75% Sn and 25% Mo", "family": "dipole layers between amorphous silica and largely crystalline hafnia", "design": {"dopant": "Sn", "codopant": "Mo", "share": 25}, "added_cations_1e14_per_cm2": {"Mo": 1.81, "Sn": 5.44}, "method": "Learned potentials made this structure. NEP89 quenched the two films, and PET-MAD relaxed them, and then, with every mass set to 25 u, melted the middle of the stack at 5000 K, held it at 3200 K for 4.5 ps, cooled it to 1400 K in 9 ps and then to 100 K, and relaxed it. r²SCAN at 500 eV (PAW, Γ point, dipole correction) then relaxed it for up to 12 steps, towards 0.12 eV/Å. Atoms tagged 0 stayed where the potentials put them, and those tagged 2 moved as one body. The undoped stacks' and crystalline oxides' values were calculated beforehand in the DFT code, with the same PAW files. A threshold shift is the vacuum step of a blank, which is the same stack with a layer of HfO₂, less this stack's.", "check_against_measurements": "This method missed its check: for six elements, differences between mean shifts were 0.32 V off, where 0.25 was allowed and predicting no change gives 0.44. That supports a large change's direction, and not its size. The other quantities are unchecked. No measured shift was compared for Mo. No measured shift was compared for Sn.", "limits": "There is no silicon channel, gate metal or fixed charge, and the layer was put at the interface by hand. The potentials have no explicit long-range electrostatics. PET-MAD's energies favour large dipoles more than r²SCAN's do, so it probably exaggerates differences between layers. The slab's free faces can set its gap. The melt's height is fixed by an assumed volume for each oxide, which the added thickness mostly repeats.", "note": "This is one small glass. Its step scatters from glass to glass by 0.6 to 1.2 V, depending on the layer, so only the mean of many is a prediction. A state's shares are as the DFT code divides it among the atoms, and another division would give other shares.", "zero_of_the_shifts": "The blank only adds HfO₂ to HfO₂, which should shift nothing, yet its vacuum step lies 0.26 ± 0.05 V from that of the stack with no layer, for an unknown cause. So the zero of these shifts is unsure by about that much, and those from the blank were mostly more negative than the measured ones. This layer's mean shift is negative from the blank and positive from the stack with no layer, so the calculation doesn't show which way it moves a threshold.", "threshold_shift_of_all_cells_V": {"mean": -0.128, "standard_error": 0.074, "cells": 120, "mean_from_the_stack_with_no_layer": 0.146}, "r2SCAN": {"vacuum_step_hafnia_less_silica_eV": -2.22, "slab_gap_eV": 3.143, "highest_filled_state_shares": {"Si": 0.03, "O": 0.97, "Hf": 0.0, "Mo": 0.0, "Sn": 0.0}, "lowest_empty_state_shares": {"Si": 0.0, "O": 0.43, "Hf": 0.04, "Mo": 0.47, "Sn": 0.06}, "threshold_shift_V": 0.288, "largest_force_left_eV_per_angstrom": 0.097, "dopants": {"Mo": {"effective_coordination_number": 3.83, "oxygen_bond_angstrom": 1.775, "share_of_its_oxygens_on_Si": 0.0, "share_of_its_oxygens_on_Hf": 0.5}, "Sn": {"effective_coordination_number": 5.11, "oxygen_bond_angstrom": 2.032, "share_of_its_oxygens_on_Si": 0.22, "share_of_its_oxygens_on_Hf": 0.57}}, "Si_O_Si_bridges": 45, "oxygens_on_one_Si": 6, "O_O_bonds": 0}, "structure_from_the_learned_potentials": {"cell_angstrom": [10.5, 10.5, 30.0], "elements": "Si O O O O Si Si O O O Si O Si O O Si Si O Si Si O O O O O O O Si O O Si O O O O O O O Si O Si Si O O Si O Si O O O O Si O O O O Si O O O Si O O Si O O Si O O Si Si Si O Hf Hf O O O O O O O O Hf O Hf O O O O O Hf O Hf O Hf O O O O O Hf Hf O O Hf Hf O O O O O Hf Hf O O O O Hf Hf O O O O Hf Hf O O O O Hf Hf O O Hf Hf O Hf Hf O O O Hf O O Mo O O O O Sn Sn O O Sn Mo O O O O O O O Sn O O Sn O O Sn", "tags": "00000101101101110010101010110010110000110110010101101101111000011010010022122212111111222121212112212111221211122211112212211211122222211221221111111111111111111111111111", "positions_angstrom": [[2.89, 8.423, 5.91], [7.888, 6.806, 6.258], [8.286, 2.009, 7.236], [9.665, 8.575, 5.762], [4.387, 8.602, 5.335], [4.432, 10.116, 12.827], [6.776, 9.222, 8.792], [4.176, 3.346, 9.939], [2.646, 7.072, 13.895], [8.072, 8.752, 7.928], [0.573, 8.616, 10.767], [10.489, 4.172, 13.014], [1.938, 3.24, 6.977], [7.027, 10.477, 9.759], [7.166, 9.246, 15.046], [9.423, 6.14, 9.895], [1.843, 8.073, 8.451], [3.144, 2.26, 6.497], [7.62, 6.108, 12.254], [1.388, 6.0, 6.452], [6.428, 2.266, 10.592], [4.971, 0.527, 5.745], [1.015, 7.9, 12.146], [1.742, 9.541, 5.553], [7.86, 4.554, 12.689], [8.966, 5.626, 8.446], [10.057, 7.638, 9.978], [9.021, 4.012, 13.676], [0.643, 9.047, 7.91], [0.4, 2.81, 6.673], [0.468, 1.152, 10.211], [2.182, 4.626, 6.214], [6.058, 6.433, 12.066], [8.697, 2.456, 14.091], [7.006, 9.18, 5.5], [5.868, 2.868, 6.189], [1.496, 6.551, 7.983], [10.315, 5.756, 6.154], [2.618, 7.913, 12.507], [6.013, 8.172, 9.941], [8.16, 8.385, 6.333], [6.45, 0.747, 11.094], [7.474, 0.492, 12.269], [10.125, 0.452, 6.282], [8.85, 5.644, 6.823], [2.079, 1.46, 10.126], [0.329, 9.528, 6.372], [1.998, 8.497, 9.96], [4.987, 1.571, 8.248], [10.329, 2.347, 11.128], [5.236, 6.977, 14.595], [9.874, 1.693, 7.254], [0.145, 10.175, 10.812], [5.492, 8.889, 12.553], [2.157, 7.042, 5.475], [8.087, 6.241, 10.729], [5.347, 7.723, 11.399], [10.38, 5.007, 10.514], [8.482, 7.073, 13.218], [5.635, 9.435, 7.665], [4.702, 1.822, 6.656], [6.578, 3.609, 8.551], [3.113, 8.473, 7.527], [0.406, 3.841, 11.482], [5.17, 1.185, 17.482], [1.97, 3.516, 8.562], [2.61, 3.01, 9.967], [10.328, 1.296, 8.739], [8.047, 4.34, 6.359], [5.522, 2.696, 9.344], [7.188, 3.207, 7.081], [5.518, 9.542, 6.051], [3.571, 2.068, 22.838], [0.07, 0.597, 24.231], [2.088, 7.533, 19.297], [7.066, 2.067, 22.842], [5.315, 4.555, 24.608], [5.321, 6.996, 24.658], [5.351, 8.774, 21.007], [5.322, 9.804, 24.604], [7.059, 3.444, 19.033], [7.677, 7.037, 16.057], [5.939, 4.046, 16.233], [3.661, 10.297, 20.628], [1.956, 0.967, 17.336], [0.009, 4.658, 20.56], [0.067, 4.595, 22.65], [0.065, 7.318, 22.845], [0.075, 9.846, 22.646], [7.285, 0.911, 18.873], [1.823, 9.801, 24.602], [5.312, 7.727, 19.195], [3.568, 4.596, 22.652], [3.444, 4.664, 20.481], [0.068, 2.07, 22.844], [7.284, 4.809, 20.535], [1.548, 5.82, 20.21], [3.568, 7.316, 22.848], [8.816, 4.555, 24.606], [8.983, 5.719, 20.057], [7.072, 7.314, 22.839], [1.644, 1.899, 19.138], [0.387, 9.952, 17.135], [3.747, 3.947, 18.392], [1.822, 1.743, 24.654], [3.571, 0.597, 24.229], [3.728, 0.378, 16.181], [8.814, 6.999, 24.665], [6.83, 9.0, 18.667], [3.746, 7.326, 11.469], [8.842, 3.33, 21.029], [3.574, 9.841, 22.647], [7.069, 5.848, 24.235], [8.817, 3.185, 23.133], [5.216, 3.644, 20.869], [5.258, 6.792, 17.329], [3.574, 9.032, 19.063], [8.818, 4.687, 15.141], [7.067, 0.599, 24.233], [8.818, 8.435, 23.13], [1.746, 8.604, 21.048], [1.816, 4.551, 24.606], [8.822, 9.808, 24.598], [8.822, 8.675, 21.003], [8.888, 2.166, 19.245], [1.818, 8.432, 23.13], [4.402, 0.309, 14.287], [0.17, 3.318, 19.076], [3.516, 2.522, 15.808], [5.316, 1.748, 24.66], [5.317, 3.187, 23.133], [5.321, 8.433, 23.131], [1.812, 6.993, 24.66], [7.069, 9.844, 22.65], [0.064, 5.847, 24.236], [7.237, 9.966, 20.519], [1.922, 3.381, 20.949], [1.819, 3.185, 23.13], [3.565, 5.846, 24.238], [8.881, 0.686, 20.76], [8.816, 1.748, 24.66], [7.069, 4.592, 22.651], [10.478, 9.849, 20.52], [5.555, 0.732, 20.753], [2.939, 9.502, 12.655], [4.154, 3.966, 16.567], [6.98, 1.326, 15.569], [8.96, 10.07, 16.79], [8.942, 2.473, 17.273], [1.678, 0.584, 20.65], [5.514, 2.135, 19.296], [8.918, 8.139, 14.817], [0.069, 7.969, 15.919], [2.19, 6.844, 17.455], [1.989, 7.456, 15.657], [5.984, 7.658, 15.922], [4.888, 0.571, 11.584], [10.416, 0.724, 18.817], [3.344, 5.212, 15.758], [3.813, 6.507, 19.877], [3.594, 1.601, 19.569], [6.354, 6.379, 20.072], [2.255, 9.424, 16.017], [6.96, 10.419, 17.104], [2.005, 3.811, 11.243], [0.5, 8.783, 18.737], [8.083, 0.498, 14.081], [5.163, 9.334, 16.52], [9.649, 9.845, 14.039], [7.774, 3.196, 15.975]]}, "structure_after_r2SCAN": {"cell_angstrom": [10.5, 10.5, 30.0], "elements": "Si O O O O Si Si O O O Si O Si O O Si Si O Si Si O O O O O O O Si O O Si O O O O O O O Si O Si Si O O Si O Si O O O O Si O O O O Si O O O Si O O Si O O Si O O Si Si Si O Hf Hf O O O O O O O O Hf O Hf O O O O O Hf O Hf O Hf O O O O O Hf Hf O O Hf Hf O O O O O Hf Hf O O O O Hf Hf O O O O Hf Hf O O O O Hf Hf O O Hf Hf O Hf Hf O O O Hf O O Mo O O O O Sn Sn O O Sn Mo O O O O O O O Sn O O Sn O O Sn", "tags": "00000101101101110010101010110010110000110110010101101101111000011010010022122212111111222121212112212111221211122211112212211211122222211221221111111111111111111111111111", "positions_angstrom": [[2.89, 8.423, 5.91], [7.888, 6.806, 6.258], [8.286, 2.009, 7.236], [9.665, 8.575, 5.762], [4.387, 8.602, 5.335], [4.709, 9.963, 12.956], [6.776, 9.222, 8.792], [4.204, 3.331, 9.923], [2.907, 6.768, 13.824], [8.072, 8.752, 7.928], [0.672, 8.537, 10.835], [10.556, 4.178, 12.932], [1.938, 3.24, 6.977], [7.009, 10.456, 9.79], [7.606, 9.036, 15.111], [9.53, 6.021, 9.902], [1.843, 8.073, 8.451], [3.144, 2.26, 6.497], [7.804, 6.024, 12.386], [1.388, 6.0, 6.452], [6.432, 2.244, 10.612], [4.971, 0.527, 5.745], [1.228, 7.878, 12.211], [1.742, 9.541, 5.553], [7.913, 4.54, 13.066], [8.966, 5.626, 8.446], [10.117, 7.538, 10.112], [9.214, 3.902, 13.782], [0.643, 9.047, 7.91], [0.4, 2.81, 6.673], [0.518, 1.083, 10.181], [2.182, 4.626, 6.214], [6.259, 6.38, 12.093], [8.958, 2.302, 14.086], [7.006, 9.18, 5.5], [5.868, 2.868, 6.189], [1.496, 6.551, 7.983], [10.315, 5.756, 6.154], [2.833, 7.792, 12.556], [6.149, 8.087, 9.912], [8.16, 8.385, 6.333], [6.515, 0.738, 11.143], [7.613, 0.51, 12.273], [10.125, 0.452, 6.282], [8.85, 5.644, 6.823], [2.128, 1.398, 10.046], [0.329, 9.528, 6.372], [2.054, 8.437, 9.966], [4.987, 1.571, 8.248], [10.402, 2.262, 11.14], [5.609, 6.781, 14.664], [9.874, 1.693, 7.254], [0.232, 10.103, 10.811], [5.768, 8.798, 12.532], [2.157, 7.042, 5.475], [8.282, 5.901, 10.863], [5.547, 7.64, 11.385], [10.569, 4.88, 10.356], [8.747, 7.052, 13.212], [5.635, 9.435, 7.665], [4.702, 1.822, 6.656], [6.578, 3.609, 8.551], [3.113, 8.473, 7.527], [0.49, 3.763, 11.431], [5.817, 0.764, 17.608], [1.97, 3.516, 8.562], [2.649, 2.959, 9.932], [10.328, 1.296, 8.739], [8.047, 4.34, 6.359], [5.548, 2.674, 9.344], [7.188, 3.207, 7.081], [5.518, 9.542, 6.051], [4.257, 1.549, 22.921], [0.756, 0.078, 24.314], [2.73, 7.048, 19.333], [7.752, 1.548, 22.926], [6.001, 4.036, 24.691], [6.007, 6.477, 24.742], [6.031, 8.256, 21.085], [6.008, 9.285, 24.687], [7.737, 2.961, 19.108], [8.189, 6.782, 15.976], [6.554, 3.67, 16.411], [4.327, 9.781, 20.71], [2.573, 0.551, 17.438], [0.686, 4.175, 20.651], [0.753, 4.076, 22.734], [0.751, 6.8, 22.929], [0.761, 9.327, 22.73], [7.958, 0.431, 18.954], [2.509, 9.282, 24.685], [5.979, 7.23, 19.268], [4.254, 4.077, 22.735], [4.116, 4.206, 20.564], [0.754, 1.551, 22.928], [7.963, 4.31, 20.626], [2.216, 5.327, 20.258], [4.254, 6.797, 22.931], [9.502, 4.036, 24.69], [9.651, 5.244, 20.208], [7.758, 6.796, 22.923], [2.31, 1.43, 19.275], [1.011, 9.517, 17.215], [4.371, 3.53, 18.533], [2.508, 1.224, 24.737], [4.257, 0.078, 24.312], [4.307, 0.015, 16.354], [9.5, 6.48, 24.749], [7.463, 8.537, 18.73], [3.932, 7.308, 11.442], [9.521, 2.825, 21.109], [4.26, 9.322, 22.73], [7.755, 5.33, 24.318], [9.503, 2.666, 23.216], [5.893, 3.128, 20.958], [5.835, 6.364, 17.377], [4.232, 8.538, 19.132], [9.325, 4.399, 15.331], [7.753, 0.08, 24.317], [9.504, 7.916, 23.214], [2.411, 8.082, 21.114], [2.502, 4.032, 24.69], [9.508, 9.289, 24.682], [9.497, 8.174, 21.081], [9.562, 1.68, 19.323], [2.504, 7.913, 23.214], [4.891, 0.04, 14.45], [0.837, 2.84, 19.174], [4.12, 2.164, 16.007], [6.002, 1.229, 24.744], [6.003, 2.668, 23.216], [6.007, 7.914, 23.215], [2.498, 6.474, 24.743], [7.755, 9.326, 22.733], [0.75, 5.328, 24.319], [7.907, 9.465, 20.594], [2.603, 2.893, 21.032], [2.505, 2.666, 23.214], [4.251, 5.328, 24.321], [9.544, 0.189, 20.846], [9.502, 1.229, 24.743], [7.755, 4.074, 22.735], [11.145, 9.349, 20.6], [6.226, 0.226, 20.839], [3.214, 9.332, 12.919], [4.769, 3.628, 16.697], [7.583, 1.017, 15.745], [9.56, 9.549, 16.834], [9.642, 2.03, 17.343], [2.345, 0.076, 20.752], [6.177, 1.656, 19.404], [9.401, 8.026, 14.831], [0.639, 7.746, 15.797], [2.66, 6.38, 17.468], [2.532, 7.055, 15.681], [6.475, 7.336, 15.987], [5.001, 0.517, 11.749], [11.068, 0.253, 18.91], [3.968, 4.848, 15.829], [4.453, 6.042, 19.931], [4.259, 1.092, 19.67], [6.974, 5.826, 20.117], [2.887, 8.978, 16.169], [7.584, 10.004, 17.16], [2.092, 3.696, 11.265], [1.154, 8.33, 18.803], [8.359, 0.322, 14.018], [5.717, 8.957, 16.668], [9.964, 9.735, 13.936], [8.405, 2.844, 16.157]]}, "run_times": ["melt and quench of 2 cells with the learned potential PET-MAD, 64 runs (170 atoms): 3,435 to 5,877 s each on 4 vCPUs (AMD EPYC, Intel Xeon).", "r²SCAN relaxation, 128 runs (170 atoms): 149 to 1,060 s each on 16 vCPUs (AMD EPYC, Intel Xeon).", "HSE06 single point, 3 runs (170 atoms): 478 to 799 s each on 16 vCPUs (AMD EPYC, Intel Xeon)."]}